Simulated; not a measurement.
{"subject": "a clean grain boundary", "material": "Mo (bcc)", "boundary": "Σ17 (410)[001] symmetric tilt boundary", "method": "Plane-wave PAW DFT in our DFT code, at 0 K, without vibrations or spin–orbit coupling. The cell is a periodic bicrystal of 66 atoms, with two equivalent boundaries about 13 Å apart. r²SCAN relaxed its atoms (to 0.01 eV/Å, from a shaken start in place of the program's test for saddles) and its third vector, with the other two held at r²SCAN's bulk lattice. The boundary's energy is the bicrystal's excess over the perfect crystal, on the same k-points in the plane. The work of separation is the energy to part one boundary into two faces in the same repeat, so it has no plastic work and no larger reconstruction. The faces are as the cut leaves them, and may keep part of the boundary. r²SCAN relaxed the faces on a coarser mesh, and their energy is on the bicrystal's. The values in PBEsol and RPBE are single points on r²SCAN's structures, scaled evenly to each method's own bulk volume. The bicrystal's mesh has 84 k-points, a Gaussian smearing of 0.15 eV is extrapolated to none, and the smooth cutoff's middle is 450 eV in r²SCAN, 450 eV in PBEsol and 450 eV in RPBE. The search for lower electronic states was on for these energies.", "search": "Potentials only proposed the structures. 1,199 trials, many with annealing, varied the grains' slide and the boundary's number of atoms, in repeats of up to 2 coincidence cells. Most ran on the learned potential NEP89, and the learned potential PET-MAD ranked the best. The first two searches, which were independent, ended on the same energy. r²SCAN relaxed 5 candidates, and this is the lowest that ended soundly, or the simplest within 0.003 J/m² plus 0.7% of it. The cut is the weakest that the potential found among 45 flat and wavy ones, with the two weakest compared in r²SCAN.", "lab_check": "This sort missed its lab check, of clean boundaries in metals. The median of three of our higher-energy boundaries stood for a polycrystal. The energies were measured hot, and ours are at 0 K. Works of separation are unchecked.", "our_tests": "These are of samples from all our crystals. Of 62 boundaries searched again, about three times as long and from other seeds, 4 fell by 3 to 5% in energy and no other by over 1%. In 30, grains 1.7 times as thick changed the energy by 1.3% on average (at most 6.5%), and the excess volume by 0.03 Å (10% of its mean). Relaxing 13 again, with no symmetry and the program's own tolerances and test for saddles, left 12 within 0.5%, while one grain of the other transformed. On six, VASP's r²SCAN was within 3% of our DFT code's in the work of separation, and in the energy within 4%, or 0.003 J/m² for a twin of 0.02.", "geometry": {"relation": "The upper grain is the lower one turned by 180° about the boundary's normal.", "disorientation_deg": 28.1, "lower_grain's_directions": {"x": "[001]", "y": "[1-40]"}, "r²SCAN_lattice_constants_A": [3.151, 3.151, 3.151], "in_series": ["symmetric tilt about [001], at 28.1° (the tilt angle, which is 0° on (100))"]}, "boundary_energy_J_m2": {"r²SCAN": 2.127, "PBEsol": 2.077, "RPBE": 1.904}, "work_of_separation_J_m2": {"r²SCAN": 4.69, "PBEsol": 4.95, "RPBE": 4.02}, "agreement": "The methods agree on the sign of the boundary's energy, and span 10% of r²SCAN's value. The methods agree on the sign of the work of separation, and span 20% of r²SCAN's value.", "r²SCAN_form": {"about": "A bond joins atoms within 3.8 Å. An atom is disturbed if its nearest shells, of twelve or more atoms, lie, as a root mean square, over a tenth of the shortest bond from their places in either grain. A hole's radius is the distance from its middle to the nearest nucleus. Counts are for one boundary.", "excess_volume_A3_per_A2": 0.24, "repeat_in_coincidence_cells": 1, "repeat's_area_A2": 40.9, "the_boundary's_plane_is": "a glide plane", "disturbed_atoms_per_nm2": 29.3, "net_bonds_missing_per_nm2": 14.7, "bonds_cut_in_separation_per_nm2": 48.9, "shortest_distances_A": {"bicrystal": {"Mo–Mo": 2.54}, "bulk": {"Mo–Mo": 2.73}}, "roomiest_hole's_radius_A": {"bicrystal": 2.27, "bulk": 1.76}}, "r²SCAN_sites": {"about": "The 8 most disturbed of the boundary's unlike sites, and then the bulk's.", "columns": ["element", "height_over_the_boundary_A", "in_each_repeat", "bonds", "shortest_bond_A", "mean_bond_A", "voronoi_volume_A3", "bader_charge_e"], "rows": [["Mo", 0.51, 2, 12, 2.54, 2.87, 15.8, -0.09], ["Mo", 0.76, 2, 15, 2.72, 3.07, 18.4, 0.08], ["Mo", 0.81, 2, 13, 2.66, 2.86, 15.4, -0.02], ["Mo", 2.02, 2, 12, 2.54, 2.87, 16.4, 0.0], ["Mo", 1.41, 2, 13, 2.6, 2.92, 16.7, -0.03], ["Mo", 2.9, 2, 13, 2.64, 2.91, 16.3, -0.07], ["Mo", 2.22, 2, 14, 2.67, 2.92, 15.8, 0.02], ["Mo", 2.64, 2, 14, 2.66, 2.91, 15.5, 0.01], ["Mo", "bulk", null, 14, 2.73, 2.91, 15.6, 0.0]]}, "r²SCAN_other_forms": [{"repeat_in_coincidence_cells": 1, "boundary_energy_J_m2": 2.124, "excess_volume_A3_per_A2": 0.24}, {"repeat_in_coincidence_cells": 2, "boundary_energy_J_m2": 2.296, "excess_volume_A3_per_A2": 0.26}], "r²SCAN_structure": {"about": "The relaxed bicrystal, in Cartesian Å. One boundary lies at z = 12.85, and the other at about 0.", "cell": [[3.151, 0.0, 0.0], [0.0, 12.991, 0.0], [0.0, 0.0, 25.694]], "atoms": ["Mo 0.00 8.36 0.51", "Mo 0.00 5.10 0.76", "Mo 1.58 0.17 0.81", "Mo 1.58 10.22 1.41", "Mo 0.00 2.12 2.02", "Mo 1.58 7.05 2.22", "Mo 0.00 12.03 2.64", "Mo 1.58 4.05 2.90", "Mo 0.00 9.00 3.40", "Mo 1.58 0.96 3.83", "Mo 0.00 5.91 4.05", "Mo 1.58 10.89 4.53", "Mo 0.00 2.88 4.93", "Mo 1.58 7.82 5.25", "Mo 0.00 12.80 5.71", "Mo 1.58 4.77 5.99", "Mo 0.00 9.74 6.42", "Mo 1.58 1.72 6.86", "Mo 0.00 6.68 7.14", "Mo 1.58 11.66 7.60", "Mo 0.00 3.61 7.92", "Mo 1.58 8.59 8.32", "Mo 0.00 0.58 8.80", "Mo 1.58 5.54 9.02", "Mo 0.00 10.49 9.45", "Mo 1.58 2.45 9.94", "Mo 0.00 7.45 10.21", "Mo 1.58 12.44 10.63", "Mo 0.00 4.37 10.83", "Mo 1.58 9.27 11.44", "Mo 1.58 6.33 12.04", "Mo 0.00 1.40 12.08", "Mo 0.00 11.12 12.34", "Mo 0.00 4.63 13.36", "Mo 0.00 7.89 13.61", "Mo 1.58 12.82 13.66", "Mo 1.58 2.77 14.26", "Mo 0.00 10.87 14.87", "Mo 1.58 5.94 15.07", "Mo 0.00 0.96 15.48", "Mo 1.58 8.95 15.75", "Mo 0.00 3.99 16.24", "Mo 1.58 12.03 16.68", "Mo 0.00 7.08 16.90", "Mo 1.58 2.10 17.37", "Mo 0.00 10.11 17.77", "Mo 1.58 5.17 18.09", "Mo 0.00 0.19 18.55", "Mo 1.58 8.22 18.84", "Mo 0.00 3.25 19.27", "Mo 1.58 11.27 19.71", "Mo 0.00 6.31 19.99", "Mo 1.58 1.33 20.45", "Mo 0.00 9.38 20.77", "Mo 1.58 4.40 21.17", "Mo 0.00 12.41 21.64", "Mo 1.58 7.45 21.86", "Mo 0.00 2.50 22.30", "Mo 1.58 10.54 22.79", "Mo 0.00 5.54 23.06", "Mo 1.58 0.55 23.47", "Mo 0.00 8.62 23.67", "Mo 1.58 3.73 24.28", "Mo 1.58 6.66 24.89", "Mo 0.00 11.59 24.93", "Mo 0.00 1.87 25.19"]}, "run_times": ["search for the boundary's low forms, on the learned potential NEP89 (in LAMMPS) and the learned potential PET-MAD, 2 runs: 286 to 340 s each on 16 vCPUs (AMD EPYC, Intel Xeon).", "r²SCAN relaxation of the bulk, in our DFT code (1 atoms): 12 s on 16 vCPUs (AMD EPYC).", "r²SCAN relaxation of one form of the boundary, with single points of it and of the perfect crystal, in our DFT code, 3 runs (64 to 66 atoms): 157 to 313 s each on 16 vCPUs (AMD EPYC).", "r²SCAN relaxation of one form of the boundary, with single points of it and of the perfect crystal, in our DFT code, 2 runs (134 to 146 atoms): 331 to 628 s each on 32 vCPUs (AMD EPYC).", "r²SCAN single points of the bicrystal and the perfect crystal, in our DFT code, 2 runs (33 to 66 atoms): 692 to 1,131 s each on 16 vCPUs (AMD EPYC).", "search for the weakest cut, on the learned potential PET-MAD (66 atoms): 75 s on 16 vCPUs (AMD EPYC).", "r²SCAN relaxation and single point of the cleaved cell, in our DFT code, 2 runs (66 atoms): 1,336 to 1,765 s each on 16 vCPUs (AMD EPYC).", "PBEsol relaxation of the bulk, in our DFT code (1 atoms): 13 s on 16 vCPUs (AMD EPYC).", "PBEsol single points of the bicrystal and the perfect crystal, in our DFT code (66 atoms): 195 s on 16 vCPUs (AMD EPYC).", "PBEsol single point of the cleaved cell, in our DFT code (66 atoms): 690 s on 16 vCPUs (AMD EPYC).", "RPBE relaxation of the bulk, in our DFT code (1 atoms): 13 s on 16 vCPUs (AMD EPYC).", "RPBE single points of the bicrystal and the perfect crystal, in our DFT code (66 atoms): 201 s on 16 vCPUs (AMD EPYC).", "RPBE single point of the cleaved cell, in our DFT code (66 atoms): 734 s on 16 vCPUs (AMD EPYC).", "r²SCAN single points of the bicrystal and the perfect crystal, in our DFT code (146 atoms): 1,514 s on 32 vCPUs (AMD EPYC)."]}